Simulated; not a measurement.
{"formula": "SrPTe3", "space_group": "P2_1/c", "property": "relaxed structure and formation energy", "method": {"name": "r²SCAN+rVV10", "program": "dft"}, "notes": ["A learned potential took the relaxation's first steps, and DFT finished it. No distortion of lower symmetry was looked for, except any that an order of spins or orbitals brings, so the crystal may be unstable against one.", "The values with spin–orbit coupling rest on a further run, with no atom moved. All the others leave it out.", "The hull is built from a list of measured and predicted phases of these elements, in the same method. Most of those were relaxed by a learned potential and then loosely by DFT, which in a few left the potential's cell as it was.", "A label such as Te1 counts that element's sites, in the structure's order.", "Our list of phases has no other structure of this formula, so none was compared.", "The gap in r²SCAN+rVV10 is typically 20 to 30% too narrow, by our tests."], "values": {"formation_energy_eV_per_atom": -0.784, "energy_above_hull_meV_per_atom": 32, "cohesive_energy_eV_per_atom": 3.38, "band_gap_eV": 1.42, "gap_is_direct": false, "least_direct_gap_eV": 1.53, "density_g_per_cm3": 5.08, "volume_Å3_per_atom": 32.8, "magnetic_order": "none", "formation_energy_with_spin_orbit_eV_per_atom": -0.781, "band_gap_with_spin_orbit_eV": 1.36, "least_direct_gap_with_spin_orbit_eV": 1.49, "dimensions_of_bonding": 3, "is_polar": false, "nearest_neighbours_Å": {"P–P": 2.26, "P–Te": 2.43, "Sr–Te": 3.35}, "neighbours": {"Sr": "8 Te at 3.35 to 3.67 Å", "P": "1 P at 2.26 Å and 3 Te (1 at 2.43, 1 at 2.45 and 1 at 2.47 Å)", "Te1": "1 P at 2.43 Å and 3 Sr (2 at 3.41 and 1 at 3.60 Å)", "Te2": "1 P at 2.47 Å and 3 Sr (2 at 3.47 and 1 at 3.67 Å)", "Te3": "1 P at 2.45 Å and 2 Sr at 3.35 and 3.38 Å"}, "shortest_distances_of_other_pairs_Å": {"Sr–P": 4.09}, "lowest_mixture_of_other_formulas": [{"formula": "SrTe", "space_group": "Fm-3m", "share_of_atoms": 0.4, "formation_energy_eV_per_atom": -2.04, "structure_is_from": "the Materials Project"}, {"formula": "Te", "share_of_atoms": 0.4}, {"formula": "P", "share_of_atoms": 0.2}], "energy_above_that_mixture_meV_per_atom": 32}, "structure": {"cell": {"a": 7.653, "b": 8.181, "c": 12.729, "beta": 124.59}, "sites": [["Sr", "4e", 0.2223, 0.1022, 0.2546], ["P", "4e", 0.1124, 0.6027, 0.0591], ["Te", "4e", 0.1226, 0.1913, 0.9482], ["Te", "4e", 0.2696, 0.715, 0.9503], ["Te", "4e", 0.3774, 0.0102, 0.7705]], "relaxed_in": "r²SCAN+rVV10", "before_relaxation": {"source": "a calculated one from the Alexandria database", "space_group": "P2_1/c", "cell": {"a": 7.79, "b": 8.23, "c": 12.752, "beta": 124.58}, "sites": [["Sr", "4e", 0.2271, 0.101, 0.2553], ["P", "4e", 0.1107, 0.6033, 0.0588], ["Te", "4e", 0.1235, 0.1909, 0.948], ["Te", "4e", 0.2645, 0.721, 0.9483], ["Te", "4e", 0.377, 0.008, 0.7731]]}}, "notes_on_the_results": {"notes": ["The formation energy is relative to fcc Sr (ferromagnetic in r²SCAN+rVV10, unlike the real metal; the moments lower that metal by about 8 meV per Sr atom), black P (measured enthalpies usually start from red P or else from white P, which lies higher) and trigonal Te.", "The relaxed crystal is itself among the listed phases, one built by analogy with a form of SrPSe₃.", "No moments survive from a start with parallel spins.", "The band gap is indirect, from a point near k = (0.2, 0, 0.1) to a point near k = (0.33, 0.32, −0.79). The least direct gap lies at a point near k = (0.3, 0.28, −0.78). Here k is in the reciprocal axes of the conventional cell."], "on_the_method": {"known_error": "On compounds with a large volume per atom in our tests, it missed measured formation enthalpies by 0.06 eV per atom and volumes by 1.7% on average. Its competing phases and elements may have used any of our builds. Put on one zero, their energies agreed within 0.13 meV per atom in nine of ten, but about one magnetic run in fifty ended in another state."}}, "run_times": {"relaxation_and_ground_state": ["The learned potential PET-MAD, first guess at the structure, which DFT may not use (20 atoms): 15 s on 4 vCPUs (AMD EPYC).", "r²SCAN+rVV10 single point, 2 runs (20 atoms): 12 s (60 k-points) and 13 s (18 k-points, spin-polarised) on 16 vCPUs (AMD EPYC).", "r²SCAN+rVV10 single point (20 atoms, 12 k-points): 16 s on 4 vCPUs (AMD EPYC).", "r²SCAN+rVV10 relaxation (20 atoms, 18 k-points, 5 steps): 16 s on 16 vCPUs (AMD EPYC).", "r²SCAN+rVV10 single point with band energies, 4 runs (20 atoms, 18 k-points): from 10 s (bands at 8 k-points) to 27 s (bands at 68 k-points) on 16 vCPUs (AMD EPYC), summing to 88 s.", "r²SCAN+rVV10+SOC single point with band energies (20 atoms, 12 k-points, bands at 15 k-points): 29 s on 16 vCPUs (AMD EPYC).", "Together these used 44 vCPU-minutes."]}}